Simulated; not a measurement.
{"film": "amorphous SiO₂ of low density", "guest": "Sr", "charge": "+2", "method": "Plane-wave PAW DFT in our DFT code, at Γ, in fixed periodic cells with one added atom of the guest. Many starts were proposed by a learned potential, and r²SCAN found every structure here, with a cutoff of 330 eV, coarse grids and a held total spin. Energies are single points at those structures, with a free spin and the program's search for lower electronic states, in r²SCAN, r²SCAN+rVV10 and PBEsol at 570 eV, and in HSE06 and DD-PBE0 at 510 eV. (The cutoffs are smooth, and the program's warnings quote their upper ends, 10% higher.) Another method may prefer another site, spin or path than r²SCAN's. DD-PBE0 is PBE0 with 1/ε∞ of exact exchange, here 0.51. A full shell with a wide gap was tested for a magnetic state only in r²SCAN. There is no spin–orbit coupling, and no thermal or zero-point term. A cell's highest filled and lowest empty Kohn–Sham levels are given where they lie at the guest, shifted for its images, which can put them outside the gap.", "cells": "The film is modelled by 5 periodic cells, with no surface, which were chosen from 12 for a low energy and a wide gap. Each was built from chosen groups, with no dangling bond, by Wooten, Winer and Weaire's bond switching on our own rough springs, at a chosen 1.8 g/cm³, so its chemistry is assumed, and a deposited film has more defects. The learned potential PET-MAD-S 1.6 then relaxed each, with or without a brief anneal, and kept whichever of 60 or more local disturbances lowered it, and r²SCAN+rVV10 relaxed it to zero stress. This record uses 2 of them.", "check_against_measurements": "This film and charge haven't been checked. In the method's main check, which it missed, singly charged ions' barriers in SiO₂ and As₂Se₃ were about a quarter too low. Six looser comparisons were from 56% too low to 31% too high, and four disputed or doubtful measurements were missed by factors of 2 to 9.", "known_errors": "Cells' barriers scatter by a median 21% of their mean. A missed chain leaves a barrier too high, and a missed site too low. Searched twice as hard from another seed, 11 barriers under 2.8 eV moved by a mean of 7% (37% at worst). Higher ones are usually too high: 11 moved by a mean of 12% (39% at worst), mostly downwards. The RPA, at r²SCAN's structures, differed from 113 full shells' barriers by a mean of 4%, and VASP's r²SCAN from 14 barriers by 1%. In cells four times as large, 9 barriers at charge +1 moved by a mean of 1.4%, and 3 other saddles weren't found again. Real films have rarer and deeper traps, and other defects, than a few small cells do.", "film_alone": {"atoms_in_a_cell": {"Si": 36, "O": 72}, "density_g_per_cm3": 1.97, "r²SCAN_permittivity_at_Γ_as_a_median_of_three_cells": {"static": 3.31, "optical": 1.98}, "gap_at_Γ_eV": {"r²SCAN": 6.48, "r²SCAN+rVV10": 6.36, "PBEsol": 5.73, "HSE06": 7.53, "DD-PBE0": 10.99}}, "definitions": "A cell's barrier is the highest top on the lowest chain of hops found that takes the guest from its lowest site to a site at least 10 Å away, and counts from the lowest site. The search, in r²SCAN, pulled the guest from the low sites in many directions, ran elastic bands between some of them, converged the saddles that mattered, and relaxed to both sides of each. The other methods were run only at the first site and r²SCAN's one or two highest tops, so they can miss their own highest. It's that atom's own barrier, with no field and no other defect. The charge is the whole cell's, and the barrier has no correction for its images. The film's strain energy is that of its atoms as they stand, with the guest taken away, over the untouched film. Its lasting change compares the last site with the first, each emptied and relaxed. Two of the film's atoms count as bonded up to 0.33 Å over their covalent radii's sum, unless both are Si, Ge, B or P and they share two or more N, O or C neighbours. A bond is listed as broken or made only if their distance also changes by over 0.5 Å, and a metal's contacts with metals, Si or Ge aren't listed.", "this_charge's_mean_energy_over_the_stablest_at_mid-gap_eV": {"r²SCAN": 0.0, "HSE06": 0.0}, "mean_barrier_eV": {"r²SCAN": 1.02, "r²SCAN+rVV10": 1.07, "PBEsol": 1.02, "HSE06": 0.96, "DD-PBE0": 1.05}, "methods_spread_percent_of_r²SCAN's": 11, "methods_agree_on_the_cells'_order": true, "rates": {"about": "log₁₀ of the rate a second of such a move, from each method's mean barrier, with an assumed prefactor of 10¹³ a second, no field, and the film and the charge unchanged. An error of 0.2 eV is 1.5 powers of ten at 400 °C.", "100 °C": {"r²SCAN": -0.8, "r²SCAN+rVV10": -1.5, "PBEsol": -0.8, "HSE06": 0.0, "DD-PBE0": -1.2, "r²SCAN's_slowest_and_fastest_cells": [-0.9, -0.6]}, "400 °C": {"r²SCAN": 5.4, "r²SCAN+rVV10": 5.0, "PBEsol": 5.4, "HSE06": 5.8, "DD-PBE0": 5.1, "r²SCAN's_slowest_and_fastest_cells": [5.3, 5.5]}}, "by_cell": {"cell 1": {"search": "226 pulls and 18 bands met 33 sites and 14 converged saddles, in 5,075 force calls, of which the last 3,931 gained little or nothing.", "barrier_eV": {"r²SCAN": 1.0, "r²SCAN+rVV10": 1.03, "PBEsol": 1.0, "HSE06": 0.98, "DD-PBE0": 1.03}, "r²SCAN": {"lowest_site": {"film's_bonds_changed": "none", "neighbours_Å": "O 2.53, O 2.60, O 2.63, O 2.64, O 2.69", "guest's_Bader_charge_e": 1.78, "cell's_moment_μB": 0, "lowest_empty_level": {"over_the_film's_valence_edge_eV": 4.02, "share_on_the_guest": 0.33}, "film's_strain_energy_eV": 1.17, "atoms_within_3.6_Å_of_the_guest_xyz": "O 1.45 -1.26 -1.65; O 1.83 -1.66 0.80; O -1.72 -1.05 1.70; O 1.32 1.14 -1.99; O -1.81 -1.89 -0.61; Si -1.86 -2.49 0.91; Si 2.30 -2.24 -0.66; Si 2.04 -0.16 -2.70"}, "highest_top": {"distance_from_the_lowest_site_Å": 6.1, "film's_bonds_changed_since_then": "none", "neighbours_Å": "O 2.48, O 2.54, O 2.61", "guest's_Bader_charge_e": 1.81, "cell's_moment_μB": 0, "lowest_empty_level": {"over_the_film's_valence_edge_eV": 3.38, "share_on_the_guest": 0.54}, "film's_strain_energy_eV": 1.15, "atoms_within_3.6_Å_of_the_guest_xyz": "O 1.87 -1.11 1.21; O 0.64 1.62 -1.86; O 2.48 0.45 -0.67; Si 3.13 -0.12 0.72; Si 2.19 1.05 -2.17; O 0.63 -3.33 0.88"}, "hops": [{"top_eV": 0.98, "neighbours_at_the_top_Å": "O 2.44, O 2.67, O 2.83, O 3.18", "next_site_eV": 0.1, "neighbours_there_Å": "O 2.59, O 2.59, O 2.65, O 2.67, O 2.68, O 2.74, O 2.76", "guest_moves_Å": 4.9, "film's_largest_move_Å": 0.7}, {"top_eV": 0.82, "neighbours_at_the_top_Å": "O 2.57, O 2.67, O 2.70, O 2.84", "next_site_eV": 0.35, "neighbours_there_Å": "O 2.55, O 2.59, O 2.66, O 2.68, O 3.10", "guest_moves_Å": 3.3, "film's_largest_move_Å": 0.3}, {"top_eV": 1.0, "neighbours_at_the_top_Å": "O 2.48, O 2.54, O 2.61", "next_site_eV": 0.21, "neighbours_there_Å": "O 2.52, O 2.56, O 2.59, O 2.79, O 2.81, O 2.85, O 2.98", "guest_moves_Å": 5.4, "film's_largest_move_Å": 0.4, "lesser_sites_passed": 1}, {"top_eV": 0.61, "neighbours_at_the_top_Å": "O 2.44, O 2.55, O 2.62, O 2.65, O 2.72, O 2.97", "next_site_eV": 0.18, "neighbours_there_Å": "O 2.45, O 2.47, O 2.53, O 2.54, O 2.61, O 2.67", "guest_moves_Å": 2.7, "film's_largest_move_Å": 0.4}], "film's_bonds_changed_at_the_end": "none", "lasting_change_in_the_film_eV": 0.0}}, "cell 2": {"search": "177 pulls and 10 bands met 26 sites and 10 converged saddles, in 4,301 force calls, of which the last 3,663 gained little or nothing.", "barrier_eV": {"r²SCAN": 1.03, "r²SCAN+rVV10": 1.1, "PBEsol": 1.03, "HSE06": 0.95, "DD-PBE0": 1.07}, "r²SCAN": {"lowest_site": {"film's_bonds_changed": "none", "neighbours_Å": "O 2.58, O 2.60, O 2.62, O 2.64, O 2.65, O 2.87, O 3.02, O 3.03", "guest's_Bader_charge_e": 1.73, "cell's_moment_μB": 0, "film's_strain_energy_eV": 1.3, "atoms_within_3.6_Å_of_the_guest_xyz": "O 2.58 0.16 0.06; O -1.50 2.12 -0.04; O 1.34 1.98 1.05; O 1.45 -0.75 -2.07; O -0.82 -2.36 0.88; O -2.09 -0.40 1.92; O -2.51 0.48 -1.61; O 1.66 -2.45 0.65; Si -2.33 -1.88 1.25; Si 2.94 -0.55 -1.34; Si 0.52 -2.72 1.76; O 0.58 -1.57 2.90; Si -2.16 2.07 -1.56; Si 2.92 1.50 0.92; O -3.11 -1.61 -0.15"}, "highest_top": {"distance_from_the_lowest_site_Å": 8.3, "film's_bonds_changed_since_then": "none", "neighbours_Å": "O 2.45, O 2.47, O 2.87, O 3.12", "guest's_Bader_charge_e": 1.79, "cell's_moment_μB": 0, "lowest_empty_level": {"over_the_film's_valence_edge_eV": 3.6, "share_on_the_guest": 0.44}, "film's_strain_energy_eV": 1.16, "atoms_within_3.6_Å_of_the_guest_xyz": "O -1.22 0.06 -2.12; O 2.07 -1.34 -0.13; O 2.59 1.13 -0.52; Si 3.06 -0.13 0.45; O 2.44 0.23 1.92; O 0.58 -3.13 0.89; Si -2.13 -1.31 -2.41; O -3.06 -1.33 -1.10; O 0.59 1.78 -2.98; Si 1.92 -3.00 -0.04"}, "hops": [{"top_eV": 0.46, "neighbours_at_the_top_Å": "O 2.41, O 2.57, O 2.60, O 2.62, O 2.99", "next_site_eV": 0.33, "neighbours_there_Å": "O 2.49, O 2.50, O 2.67, O 2.70, O 2.78, O 3.08", "guest_moves_Å": 3.3, "film's_largest_move_Å": 0.9, "lesser_sites_passed": 1}, {"top_eV": 1.03, "neighbours_at_the_top_Å": "O 2.52, O 2.62, O 2.90, O 3.01, O 3.09, O 3.14", "next_site_eV": 0.66, "neighbours_there_Å": "O 2.56, O 2.70, O 2.73, O 2.74, O 2.75, O 3.06", "guest_moves_Å": 5.1, "film's_largest_move_Å": 0.5, "lesser_sites_passed": 2}, {"top_eV": 1.03, "neighbours_at_the_top_Å": "O 2.45, O 2.47, O 2.87, O 3.12", "next_site_eV": 0.0, "neighbours_there_Å": "O 2.58, O 2.60, O 2.62, O 2.64, O 2.65, O 2.87, O 3.02, O 3.03", "guest_moves_Å": 5.3, "film's_largest_move_Å": 0.4, "lesser_sites_passed": 1}], "film's_bonds_changed_at_the_end": "none", "lasting_change_in_the_film_eV": 0.0}}}, "run_times": ["further relaxations at one charge, in r²SCAN at the searches' cutoff, in our DFT code, 2 runs (109 atoms): 47 to 56 s each on one H100.", "a stretch of the search for hops, in r²SCAN at the searches' cutoff, in our DFT code, 2 runs (109 atoms): 448 to 543 s each on one H100.", "bands that could complete a lower chain, in r²SCAN at the searches' cutoff, in our DFT code (109 atoms): 33 s on one H100.", "single points in r²SCAN, with the search for lower states, in our DFT code, 5 runs (108 to 109 atoms): 112 to 444 s each on 8 vCPUs (AMD EPYC 9755).", "single points in r²SCAN, then r²SCAN+rVV10, then PBEsol, with the search for lower states, in our DFT code, 6 runs (109 atoms): 77 to 110 s each on 8 vCPUs (AMD EPYC 9755).", "single points in HSE06, then DD-PBE0, with the search for lower states, in our DFT code, 6 runs (109 atoms): 14 to 26 s each on one H100.", "relaxations of the film with the guest taken out, in r²SCAN at the searches' cutoff, in our DFT code, 2 runs (108 atoms): 127 to 188 s each on 4 vCPUs (AMD EPYC 9755)."]}